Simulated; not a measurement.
{"formula": "Tl2BiP2S7", "space_group": "C2/c", "property": "the gap in a hybrid that is tuned to an exact condition in this crystal", "method": {"name": "an optimally tuned hybrid, starting from the crystal as relaxed in r²SCAN+rVV10", "program": "Our DFT code; Quantum ESPRESSO 7.5 and the patched development version 8.0dev_s227 for the tuning; Wannier90 4.0.3", "run_in": "an optimally tuned hybrid with spin–orbit coupling", "in_general": "It is a PBE-based variant of Wing et al.'s hybrid (arXiv:2012.03278). Exact exchange has a share 1/ε∞ at long range. At short range it is tuned until removing an electron from a valence Wannier function costs its level's depth. Elements beyond Ni bring spin–orbit coupling. On 16 simple solids' measured cells, ours missed measured gaps by 0.13 eV on average, 0.4 at worst, allowing for omitted zero-point motion. Quantum ESPRESSO gives the energies, Wannier90 the function, pydefect the images' term and our DFT code the bands. Our own scripts find the share and the function's level and spread, and take spin–orbit coupling and off-mesh edges from a simpler hybrid.", "caveats": ["With r²SCAN's permittivity in place of a hybrid's, this version's gaps lay 0.1 eV under the published method's on average in 16 solids, and 0.3 eV under at most."]}, "notes": ["The crystal as relaxed in r²SCAN+rVV10 was calculated, with no atom moved, in a hybrid based on PBE whose share of exact exchange changes smoothly with the distance between electrons, from one value to another, and is half-way at 1.3 Å. That distance, set by a range parameter of 0.2 per bohr, is held fixed. Quantum ESPRESSO and Wannier90 tuned the share, and our DFT code gave the bands.", "None of the solids behind this hybrid's stated error has an element beyond Ba, so its error here may be larger."], "values": {"band_gap_by_the_optimally_tuned_hybrid_in_eV": 2.55, "excess_of_the_least_direct_gap_over_the_band_gap_by_the_optimally_tuned_hybrid_in_eV": 0.15, "tuned_share_of_exact_exchange_at_short_range_in_%": 28, "spread_of_the_Wannier_function_that_it's_tuned_on_in_Å²": 4.98}, "structure": {"cell": {"a": 23.042, "b": 6.69, "c": 18.422, "beta": 121.01}, "sites": [["Tl", "8f", 0.0095, 0.0288, 0.3831], ["Tl", "8f", 0.1799, 0.4966, 0.5258], ["Bi", "8f", 0.1616, 0.4525, 0.7452], ["P", "8f", 0.049, 0.4773, 0.811], ["P", "8f", 0.163, 0.0065, 0.1351], ["S", "8f", 0.0256, 0.48, 0.9006], ["S", "8f", 0.098, 0.2237, 0.8095], ["S", "8f", 0.0986, 0.2301, 0.5842], ["S", "8f", 0.1013, 0.2804, 0.308], ["S", "8f", 0.1051, 0.257, 0.1005], ["S", "8f", 0.218, 0.032, 0.765], ["S", "8f", 0.2288, 0.0124, 0.0911]], "relaxed_in": "r²SCAN+rVV10", "starting_structure": "a measured one from the Crystallography Open Database"}, "notes_on_the_results": {"notes": ["At long range the share is 15.4%, the inverse of the electronic permittivity, which by perturbation theory in r²SCAN is 6.49, the mean of the principal values 5.79, 6.55 and 7.13.", "The share at short range was tuned on a Wannier function of the topmost isolated valence bands (14 per formula unit), the one whose mean level was highest in a first trial. Its centre is 0.36 Å from S, and its spread is 4.98 Å².", "In exact theory, taking an electron out of the highest filled level costs just that level's depth. A solid's bands are too spread out to show whether a hybrid obeys this, so it is asked of the function. In a cell of 96 atoms, with 0.23 eV added for the hole's periodic images, taking the electron out cost 0.03 eV more than the depth at a share of 26%, and 0.04 eV less than the depth at a share of 30%. A straight line through those gives the tuned share, 28.0%. An error of a tenth in the images' term would move that by 1.3 points.", "Band gap in the tuned hybrid, with spin–orbit coupling: 2.55 eV, indirect, from a point near k = (0, 0.33, 0) to a point near k = (0.67, 0, 0). The least direct gap is 2.70 eV, at a point near k = (0.67, 0, 0). Without the coupling the band gap is 3.13 eV. Here k is in the reciprocal axes of the conventional cell."]}, "run_times": {"this_calculation": ["Our DFT code, r²SCAN DFPT permittivity and Born charges with their ground state (48 atoms, 24 k-points, further k-points of its own for the field's response): 99 s on 16 vCPUs (AMD EPYC).", "pydefect, image-charge correction: 1 s on 4 vCPUs (Intel Xeon).", "Our DFT code, PBE-based global hybrid single point with band energies (48 atoms, 5 k-points, bands at 10 k-points): 12 min on 32 vCPUs (AMD EPYC).", "Our DFT code, range-separated hybrid single point (48 atoms, 5 k-points): 2.2 min on 32 vCPUs (AMD EPYC).", "Our DFT code, r²SCAN+SOC single point with band energies (48 atoms, 9 k-points, with a search for the band edges over many further k-points): 50 s on 16 vCPUs (AMD EPYC).", "Our DFT code, PBE-based global hybrid+SOC single point with band energies (48 atoms, 5 k-points, bands at 3 k-points): 73 min on 32 vCPUs (AMD EPYC)."]}}